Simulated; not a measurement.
{"formula": "BaHfN2", "space_group": "P4/nmm", "property": "point defect", "of": {"defect": "C on N's site", "site": ["N", "2a", 0.75, 0.25, 0]}, "method": {"name": "r²SCAN supercell at one k-point, searched from several starting structures in PBEsol, corrected for its size, and set against HSE06's band edges", "program": "VASP 6.6.1, with our DFT code for the band edges and the permittivity, and pydefect 0.10.1 for the correction", "known_error": "Twenty-four acceptors' levels were 0.26 eV from measured ones on average, and mostly too deep; formation energies were 0.5 eV off for Schottky and Frenkel pairs, nearly all in halides, and a like calculation of neutral oxygen vacancies was 0.8 eV off."}, "notes": ["N₂ is taken as no richer than at 1000 K and 1 bar, and all else is at 0 K.", "The remaining notes are on the crystal's structure and ground state.", "The gap in r²SCAN is typically 20 to 30% too narrow, by our tests."], "caution": "Some of these results are doubtful; see the notes after them.", "structure": {"origin_choice": 2, "cell": {"a": 4.132, "c": 8.394}, "sites": [["Ba", "2c", 0.25, 0.25, 0.3486], ["Hf", "2c", 0.25, 0.25, 0.9145], ["N", "2a", 0.75, 0.25, 0], ["N", "2c", 0.25, 0.25, 0.679]], "relaxed_in": "r²SCAN", "starting_structure": "a calculated one from the Materials Project"}, "values": {"host_band_gap_eV": 2.29, "stable_charges": [0, -1], "further_charges_may_be_stable": true, "transition_levels": [{"charges": "0/-1", "above_valence_band_eV": null, "below_conduction_band_eV": null}], "formation_energy_with_fermi_level_at_valence_band_top_eV": {"+1": 2.67, "0": null, "-1": 2.68}, "formation_energy_with_fermi_level_in_mid_gap_eV": 1.53, "growth_for_these_energies": {"favours_the_defect": "most", "chemical_potentials_from_elements_at_0_K_eV": {"C": -0.23, "N": -2.15}, "in_equilibrium_with": ["elemental Ba", "solid Ba₂C₃ from our own calculations", "solid Hf₅C₄N from Alexandria"]}, "unpaired_electrons": {"0": 1, "-1": 0}}, "ground_state": {"method": "r²SCAN", "program": "our DFT code", "energy_above_hull_meV_per_atom": 0, "magnetic_order": "none"}, "notes_on_the_results": {"notes": ["Charges from +1 to −1 were calculated, in a supercell of 64 atoms whose images lie 11.7 Å apart. There, at one mean-value k-point, away from Γ, VASP relaxed seven defect structures with PBEsol, and then, with r²SCAN, the best at each charge that the defect held. A relaxation stops, often at its first step in the second functional, once it is predicted to gain under 4 meV more in the first or 8 meV in the second, and that gain is counted. One that runs out of steps may have up to 50 meV left. The size correction (after Kumagai and Oba) uses a static permittivity of 20 to 31 by axis. Of two sites it is on the one that is lowest at a charge of −1, by 0.78 eV in PBEsol. Its other charges were started only there, and on another site its levels may differ.", "Aligned by the mean electrostatic potential, HSE06's valence-band top lies 0.46 eV below r²SCAN's, and its conduction-band bottom 0.12 eV above r²SCAN's, whose gap is 1.70 eV with the supercell's settings. These values leave out spin–orbit coupling, which narrows the ground state's gap by 0.07 eV. Unless it is said below, a deep level stays put while those edges move, so its depth changes by that edge's shift.", "It isn't clear whether one of its orbitals shifts with a band edge from r²SCAN to HSE06, which leaves its acceptor level (between 0.19 and 0.65 eV above the valence-band top) unsettled.", "At a charge of −1, it has 4 Hf at 2.19 Å, where N had 4 Hf at 2.19 Å. At a charge of 0, with one unpaired electron, it has 4 Hf at 2.21 Å, where N had 4 Hf at 2.19 Å.", "At a charge of 0 the defect can capture an electron from the conduction-band bottom, which frees 1.63 eV. Its luminescence isn't settled, since its level (0/−1) turns on whether one of its orbitals moves with a band edge, which is in doubt, so these numbers are only for information. The atoms then move, by 1.4 amu^½ Å in mass-weighted distance, and give 0.32 eV to phonons, so the emission peaks at 1.32 eV. Of that relaxation, 0.18 eV is the correction for the cell's size, mostly for the ions' polarisation beyond it. The motion and its forces are only those within the cell. By the forces that set off that motion, the phonons' mean energy is 47 meV, and so the Huang–Rhys factor is 6.8. That makes the band 0.29 eV wide at half its height in the cold, and 0.34 eV at 300 K. The two states' parabolas cross 1.4 eV up, which is the classical barrier to capture without light. Any error in HSE06's gap passes into these energies.", "These numbers aren't settled, and are only for information. With the Fermi level at the valence-band top, the formation energy came out at 2.02 eV at a charge of 0. Counted from the valence-band top, the runs put the level (0/−1) at 0.65 eV.", "At a charge of +1, where it isn't stable, the last carriers may be the band's own, which only so small a cell holds near the defect. Only the nearest neighbours are listed, so longer bonds may be left out."]}, "run_times": {"this_property": ["Our DFT code, r²SCAN single point (8 atoms, 64 k-points): 10 s on 4 vCPUs (Intel Xeon Platinum 8488C).", "Our DFT code, HSE06 single point with band energies (8 atoms, 64 k-points, bands at 1 k-point): 25 s on 16 vCPUs (AMD EPYC).", "Our DFT code, r²SCAN single point with band energies (8 atoms, 128 k-points, bands at 4 k-points): 8 s on 4 vCPUs (AMD EPYC).", "Our DFT code, r²SCAN DFPT Γ-point phonons, permittivity and Born charges with their ground state (8 atoms, 100 k-points, further k-points of its own for the field's response): 25 s on 16 vCPUs (AMD EPYC).", "pydefect, finite-size charge corrections, 11 runs: 2 s each on 4 vCPUs (Intel Xeon), summing to 22 s.", "Its runs, timed or not, include those on the perfect crystal, and any on an element, but not those behind its hull of competing phases."]}}